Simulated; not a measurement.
{"formula": "ScTi3Rh4", "space_group": "P4/mmm", "property": "relaxed structure and formation energy", "method": {"name": "r²SCAN", "program": "dft", "known_error": "On alloys and other crystals with few anions or none in our tests, it missed measured formation enthalpies by 0.05 eV per atom and volumes by 1.5% on average. Its competing phases and elements may have used any of our builds. Put on one zero, their energies agreed within 0.13 meV per atom in nine of ten, but about one magnetic run in fifty ended in another state."}, "notes": ["A learned potential took the relaxation's first steps, and DFT finished it. No distortion of lower symmetry was looked for, except any that an order of spins or orbitals brings, so the crystal may be unstable against one.", "The hull is built from a list of measured and predicted phases of these elements, in the same method. Most of those were relaxed by a learned potential and then loosely by DFT, which in a few left the potential's cell as it was.", "In our tests the cohesive energies of 22 transition metals missed by 0.4 eV per atom on average, and a compound carries its elements' errors in proportion.", "The states at the Fermi level are averaged over about 0.1 eV.", "A label such as Ti1 counts that element's sites, in the structure's order.", "The formation energy is relative to hcp Sc (ferromagnetic in r²SCAN, unlike the real metal; the moments lower that metal by about 40 meV per Sc atom), ω-Ti (lower in r²SCAN than its usual form) and fcc Rh.", "Our list of phases has no other structure of this formula, so none was compared."], "values": {"formation_energy_eV_per_atom": -0.836, "energy_above_hull_meV_per_atom": 43, "cohesive_energy_eV_per_atom": 5.82, "band_gap_eV": 0.0, "states_at_fermi_level_per_eV_per_atom": 0.99, "unenhanced_sommerfeld_coefficient_mJ_per_K2_per_mol_of_atoms": 2.34, "density_g_per_cm3": 8.2, "volume_Å3_per_atom": 15.2, "magnetic_order": "none", "dimensions_of_bonding": 3, "is_polar": false, "nearest_neighbours_Å": {"Ti–Rh": 2.66, "Sc–Rh": 2.76}, "neighbours": {"Sc": "8 Rh at 2.76 Å and 6 Ti (4 at 3.03 and 2 at 3.32 Å)", "Ti1": "8 Rh at 2.66 Å, 4 Ti at 3.03 Å and 2 Sc at 3.32 Å", "Ti2": "8 Rh at 2.76 Å, 4 Sc at 3.03 Å and 2 Ti at 3.32 Å", "Ti3": "8 Rh at 2.66 Å and 6 Ti (4 at 3.03 and 2 at 3.32 Å)", "Rh": "6 Ti (4 at 2.66 and 2 at 2.76 Å), 2 Sc at 2.76 Å and 4 Rh at 3.03 Å"}, "lowest_mixture_of_other_formulas": [{"formula": "TiRh", "space_group": "Cmcm", "share_of_atoms": 0.75, "formation_energy_eV_per_atom": -0.814, "structure_is_by_analogy": true}, {"formula": "ScRh", "space_group": "Pm-3m", "share_of_atoms": 0.25, "formation_energy_eV_per_atom": -1.075, "structure_is_from": "the Materials Project"}], "energy_above_that_mixture_meV_per_atom": 43}, "structure": {"cell": {"a": 4.281, "c": 6.632}, "sites": [["Sc", "1a", 0, 0, 0], ["Ti", "1b", 0, 0, 0.5], ["Ti", "1c", 0.5, 0.5, 0], ["Ti", "1d", 0.5, 0.5, 0.5], ["Rh", "4i", 0, 0.5, 0.2616]], "relaxed_in": "r²SCAN", "before_relaxation": {"source": "a calculated one from the Alexandria database", "space_group": "P4/mmm", "cell": {"a": 4.378, "c": 6.449}, "sites": [["Sc", "1a", 0, 0, 0], ["Ti", "1b", 0, 0, 0.5], ["Ti", "1c", 0.5, 0.5, 0], ["Ti", "1d", 0.5, 0.5, 0.5], ["Rh", "4i", 0, 0.5, 0.2587]]}}, "notes_on_the_results": {"notes": ["No lower state came from starting with parallel or opposed spins."]}, "run_times": {"relaxation_and_ground_state": ["The learned potential PET-MAD, first guess at the structure, which DFT may not use (8 atoms): 12 s on 4 vCPUs (AMD EPYC).", "r²SCAN single point, 18 runs: from 9 s (8 atoms, 256 k-points, light settings) to 50 s (16 atoms, 128 k-points, spin-polarised, light settings) on 4 vCPUs (AMD EPYC), summing to 6.2 min.", "r²SCAN single point (16 atoms, 128 k-points, spin-polarised, light settings): 10 s on 16 vCPUs (AMD EPYC).", "r²SCAN relaxation (8 atoms, 294 k-points, 8 steps): 23 s on 4 vCPUs (AMD EPYC).", "r²SCAN relaxation (8 atoms, 720 k-points, 5 steps): 8 s on 16 vCPUs (AMD EPYC).", "r²SCAN single point with band energies (8 atoms, 384 k-points, bands at 186 k-points): 21 s on 4 vCPUs (AMD EPYC).", "Together these used 33 vCPU-minutes."]}}